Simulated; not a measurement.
{"formula": "Mg4Rh3Zn", "space_group": "I4/mmm", "property": "electric field gradients and quadrupole couplings", "method": {"name": "r²SCAN", "program": "dft", "known_error": "In our tests on 74 crystals, 83 quadrupole couplings of various elements lay typically 10% from the measured ones, and within 25% four times in five, though small ones can be far off."}, "notes": ["The gradients are for atoms at rest. Vzz is the tensor's principal value of largest size. A coupling is the size of eQVzz/h, for the isotope's tabulated quadrupole moment Q (Stone, IAEA, INDC(NDS)-0833, 2021). A site's number counts its element's sites in the structure's order."], "caution": "Some of these results are doubtful; see the notes after them.", "structure": {"cell": {"a": 4.441, "c": 12.255}, "sites": [["Mg", "8g", 0, 0.5, 0.1302], ["Rh", "2a", 0, 0, 0], ["Rh", "4e", 0, 0, 0.2523], ["Zn", "2b", 0, 0, 0.5]], "relaxed_in": "r²SCAN", "starting_structure": "a calculated one from the Alexandria database"}, "values": {"sites": {"Mg": {"Vzz_1e21_V_per_m2": -0.5, "asymmetry": 0.2, "isotope": "25Mg", "quadrupole_coupling_size_MHz": 2.41, "highest_NQR_line_MHz": 0.717}, "Rh1": {"Vzz_1e21_V_per_m2": -6.67, "asymmetry": 0.0}, "Rh2": {"Vzz_1e21_V_per_m2": 2.13, "asymmetry": 0.0}, "Zn": {"Vzz_1e21_V_per_m2": -2.41, "asymmetry": 0.0, "Vzz_axis": "along c (towards a neighbouring Rh)", "isotope": "67Zn", "quadrupole_coupling_size_MHz": 7.1, "highest_NQR_line_MHz": 2.13}}}, "ground_state": {"method": "r²SCAN", "program": "dft", "energy_above_hull_meV_per_atom": 15, "magnetic_order": "none"}, "notes_on_the_results": {"notes": ["At Mg, Rh1 and Rh2, a coarser mesh of k-points may change the gradient by up to a quarter, or by 0.04 × 10²¹ V/m² where it is small."]}, "run_times": {"this_property": ["r²SCAN single point with electric field gradients (8 atoms, 4,000 k-points): 16 s on 16 vCPUs (AMD EPYC).", "r²SCAN single point with electric field gradients (8 atoms, 1,600 k-points): 12 s on 4 vCPUs (AMD EPYC).", "Together these used 5.1 vCPU-minutes."]}}